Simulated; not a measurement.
{"formula": "NiIrPt", "space_group": "P4mm", "property": "magnetocrystalline anisotropy and orbital moments", "method": {"name": "r²SCAN with spin–orbit coupling, in the projected form, by second variation, summed by tetrahedra", "program": "dft", "known_error": "On 20 ferromagnetic metals in our tests, given their measured structures and orders, it had the measured easy direction for 16 and the anisotropy constant within a factor of two for 10, but another order can reverse its sign. r²SCAN has no unique form for spins that can tilt. On 60 random magnets with small cells, in the DFT code but with smearing, older PAW data and coarser k-meshes, the spin–orbit part in its multicollinear form, which we trust less, differed from the projected form's by a median of 21%, and had the other sign for 6. In the projected form, second variation came within 10% of self-consistent runs for 56 of the 58 of those that had both."}, "notes": ["With so heavy an element, second variation can be a third off a self-consistent result.", "The anisotropy is for 0 K, and includes the dipolar energy. We haven't tested the orbital moments against measurements.", "The remaining notes are on the crystal's structure and ground state.", "r²SCAN can give a metal moments that are too large, or that the real one lacks, and can choose the wrong order."], "structure": {"cell": {"a": 2.713, "c": 10.982}, "sites": [["Ni", "1a", 0, 0, 0], ["Ni", "1a", 0, 0, 0.3258], ["Ir", "1a", 0, 0, 0.6536], ["Ir", "1b", 0.5, 0.5, 0.4843], ["Pt", "1b", 0.5, 0.5, 0.1621], ["Pt", "1b", 0.5, 0.5, 0.8375]], "relaxed_in": "r²SCAN", "starting_structure": "a calculated one from the Alexandria database"}, "values": {"anisotropy_constant_MJ_per_m3": -5.15, "anisotropy_energy_meV_per_magnetic_atom": -1.3, "easy_plane_at_right_angles_to": "c", "direction_is_clear_of_the_k_point_error": true, "orbital_moments_μB": {"spins along c": {"Ni1": 0.052, "Ni2": 0.05, "Ir1": 0.021}, "spins along a": {"Ni1": 0.019, "Ni2": 0.022, "Ir1": 0.061}}}, "ground_state": {"method": "r²SCAN", "program": "dft", "energy_above_hull_meV_per_atom": 46, "magnetic_order": "antiferromagnetic", "kind_of_order_is_decided_in_this_method": false}, "notes_on_the_results": {"notes": ["In the calculated order, spins are opposed in all of the Ni1–Ni1 pairs at 2.71 Å and in all of the Ni2–Ni2 pairs at 2.71 Å. An element's sites are numbered as they come in the structure. The real crystal's pattern can be another.", "Spin–orbit coupling is added to the collinear state by second variation. In r²SCAN the spin moments within atomic spheres are Ni1 ±1.02, Ni2 ±0.77, Ir1 ±0.29 μB.", "The spins lie in the plane at right angles to c. Along c they cost 1.30 meV per magnetic atom more, so K = −5.15 MJ/m³, to within about 0.11 from the k-points and how they are summed.", "In meV per magnetic atom, the energy along a less that along c is made of −1.25 from spin–orbit coupling in second variation with smearing, −0.05 from removing the smearing and +0.00 from the dipolar fields between the atoms (without a sample's shape). Half the change in each element's spin–orbit energy is Ni +0.34, Ir −0.45, Pt −0.90. That splits what two elements cause together equally between them, and would add up to the first part if second order were exact.", "Orbital moments are means over a site's atoms, projected on orthogonalised (Löwdin) atomic orbitals, in second variation, and positive where parallel to the atom's spin.", "The dipolar part is summed over the spin density of the run without spin–orbit coupling. It leaves out each atom's field on itself, taking an atom to be all the points that lie nearest to it.", "In its projected form, r²SCAN sees the spin density only along the direction that is being tested, so a tilt of the spins away from that direction has no exchange field.", "The finest k-mesh has 2,304 points. The directions' energies are summed on it by tetrahedra, which have no smearing but converge more slowly with the k-mesh. The density, the spin and orbital moments and the elements' shares have a Gaussian smearing of 0.1 eV. The PAW data and the cutoff, of 627 eV, are the defaults of the DFT code."]}, "run_times": {"this_property": ["r²SCAN single point (12 atoms, 288 k-points, spin-polarised): 2.1 min on 8 vCPUs (Intel Xeon).", "NumPy and SciPy, dipolar sum over the spin density: 12 s on 8 vCPUs (Intel Xeon).", "r²SCAN single point with force-theorem magnetic anisotropy, continued from the converged state (12 atoms, 288 k-points, 2,304-point k-mesh for the non-self-consistent bands, spin-polarised): 17 min on 8 vCPUs (Intel Xeon).", "Together these used 2.6 vCPU-hours."]}}